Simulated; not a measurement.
{"formula": "V2IrB2", "space_group": "Pnnm", "property": "optical response and colour of a metal", "method": {"name": "r²SCAN", "program": "dft", "known_error": "In our tests on 21 metals, its reflectance near 633 nm missed the measured one by 4 percentage points in the median, but by 19 to 28 in copper, TiN and AuAl₂, and in an earlier test by 38 in VN."}, "notes": ["The spectrum is that of independent particles, without local fields or spin–orbit coupling. The free electrons' damping isn't calculated, but taken as 0.1 eV. The transitions between bands are smeared by 0.1 eV, and their lifetimes, which would smooth peaks and dips, are left out.", "A reflectance is a flat surface's at normal incidence, and the colour is that of its mirror reflection in daylight. They and ε are means over polarisations. The film is free-standing and has that mean ε, and the sunlight is AM1.5G. The sphere is far smaller than the wavelength, and a value for a range is a mean over photon energy. The dip is the lowest clear local minimum from 390 to 750 nm, and its place is only rough.", "The lowest plasmon is taken as the first energy at which ε₁ rises through zero with an ε₂ under 2, or under 5 if that zero is sharp."], "structure": {"cell": {"a": 7.134, "b": 9.226, "c": 3.074}, "sites": [["V", "4g", 0.0737, 0.1397, 0], ["V", "4g", 0.3153, 0.8677, 0], ["Ir", "4g", 0.1274, 0.6043, 0], ["B", "4g", 0.3755, 0.2678, 0], ["B", "4g", 0.3854, 0.4604, 0]], "relaxed_in": "r²SCAN", "starting_structure": "a calculated one from the Materials Project"}, "values": {"unscreened_plasma_energy_of_free_electrons_eV": 3.44, "least_unscreened_plasma_energy_over_polarisations_eV": 2.73, "polarisation_of_plasmon_and_onset": "along c", "lowest_plasmon_eV": null, "interband_onset_eV": null, "reflectance_percent": {"450 nm": 54, "550 nm": 55, "633 nm": 56, "650 nm": 57}, "permittivity_at_633_nm": {"ε1": -0.81, "ε2": 23}, "dip_in_reflectance": {"wavelength_nm": 400, "reflectance_percent": 50}, "interband_ε2": {"0.5 eV": 104, "0.75 eV": 72, "1 eV": 54, "1.25 eV": 40, "1.5 eV": 36, "2 eV": 22, "3 eV": 17, "5 eV": 10}, "plasmonic_quality_−ε1/ε2_at_633_nm": 0.04, "colour_CIELAB": {"L*": 79, "a*": 0, "b*": 1, "C*": 1}, "sunlight_absorbed_by_an_opaque_piece_percent": 38, "daylight_through_a_10_nm_film_percent": 19, "width_of_hyperbolic_range_eV": 0.0, "absorption_of_a_small_sphere_in_water_um2_per_um3": {"400 to 700 nm": 12, "700 to 1350 nm": 3.8}, "mean_interband_ε2_from_800_to_2500_nm": 57}, "ground_state": {"method": "r²SCAN", "program": "dft", "energy_above_hull_meV_per_atom": 50, "magnetic_order": "none"}, "notes_on_the_results": {"notes": ["The free electrons' plasma energy is 3.44 eV (2.7 along a, 3.5 along b and 4.0 along c). The plasmon is given for light polarised along c, where the crystal conducts best. That polarisation's ε₁ first rises through zero at 3.17 eV, but with an ε₂ of 17 that is too damped to count as a plasmon. That polarisation has no plasmon up to 24 eV.", "For light polarised along c, the ε₂ of the transitions between bands is already over 1 at 0.3 eV, the lowest energy that is looked at, so no onset is given.", "At 633 nm, by axis, ε is 2.4 + 20i along a, −3.6 + 22i along b and −1.2 + 27i along c. Depending on the polarisation, it reflects 52% along a, 58% along b and 59% along c, a contrast of 7 points.", "The absorption of a small sphere of it in water has no strong, clear peak between 0.5 and 5 eV, but rises to 52 μm² per μm³ by 5 eV. The sphere's plasmon needs ε₁ near −3.5 and a small ε₂.", "From 1.85 eV to 3.16 eV, ε₁ is negative for one polarisation and positive for another, and that is the widest of several such stretches. But to count as hyperbolic it has to be larger in size than ε₂ in both, and no such range is 0.05 eV wide. Within that stretch it comes nearest at 2.62 eV, where ε is 3.9 + 21i along a, −0.71 + 19i along b and −4.0 + 22i along c."]}, "run_times": {"this_property": ["r²SCAN single point with independent-particle optics (20 atoms, 288 k-points, 129 empty bands): 22 min on 16 vCPUs (AMD EPYC)."]}}